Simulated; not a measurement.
{"material": "amorphous SiO₂/largely crystalline HfO₂ with an oxide layer of P", "family": "dipole layers between amorphous silica and largely crystalline hafnia", "design": {"dopant": "P", "codopant": null, "share": 50}, "added_cations_1e14_per_cm2": {"P": 7.26}, "method": "Learned potentials made this structure. NEP89 quenched the two films, and PET-MAD relaxed them, and then, with every mass set to 25 u, melted the middle of the stack at 5000 K, held it at 3200 K for 4.5 ps, cooled it to 1400 K in 9 ps and then to 100 K, and relaxed it. r²SCAN at 500 eV (PAW, Γ point, dipole correction) then relaxed it for up to 12 steps, towards 0.12 eV/Å. Atoms tagged 0 stayed where the potentials put them, and those tagged 2 moved as one body. The undoped stacks' and crystalline oxides' values were calculated beforehand in the DFT code, with the same PAW files. A threshold shift is the vacuum step of a blank, which is the same stack with a layer of HfO₂, less this stack's. In trials with P alone, no chain of bonds joined the silica to the hafnia in 3 of 16 cells. The shift of such a cell is that of two separate faces with the oxide between them, and not of a bonded gate stack.", "check_against_measurements": "This method missed its check: for six elements, differences between mean shifts were 0.32 V off, where 0.25 was allowed and predicting no change gives 0.44. That supports a large change's direction, and not its size. The other quantities are unchecked. No measured shift was compared for P.", "limits": "There is no silicon channel, gate metal or fixed charge, and the layer was put at the interface by hand. The potentials have no explicit long-range electrostatics. PET-MAD's energies favour large dipoles more than r²SCAN's do, so it probably exaggerates differences between layers. The slab's free faces can set its gap. The melt's height is fixed by an assumed volume for each oxide, which the added thickness mostly repeats.", "note": "This is one small glass. Its step scatters from glass to glass by 0.6 to 1.2 V, depending on the layer, so only the mean of many is a prediction. A state's shares are as the DFT code divides it among the atoms, and another division would give other shares.", "zero_of_the_shifts": "The blank only adds HfO₂ to HfO₂, which should shift nothing, yet its vacuum step lies 0.26 ± 0.05 V from that of the stack with no layer, for an unknown cause. So the zero of these shifts is unsure by about that much, and those from the blank were mostly more negative than the measured ones.", "threshold_shift_of_all_cells_V": {"mean": -0.386, "standard_error": 0.126, "cells": 123, "mean_from_the_stack_with_no_layer": -0.117}, "r2SCAN": {"vacuum_step_hafnia_less_silica_eV": 0.453, "slab_gap_eV": 3.874, "highest_filled_state_shares": {"O": 0.95, "Si": 0.0, "Hf": 0.05, "P": 0.0}, "lowest_empty_state_shares": {"O": 0.72, "Si": 0.27, "Hf": 0.0, "P": 0.0}, "threshold_shift_V": -2.042, "largest_force_left_eV_per_angstrom": 0.054, "dopants": {"P": {"effective_coordination_number": 3.84, "oxygen_bond_angstrom": 1.534, "share_of_its_oxygens_on_Si": 0.14, "share_of_its_oxygens_on_Hf": 0.72}}, "Si_O_Si_bridges": 46, "oxygens_on_one_Si": 4, "O_O_bonds": 0}, "structure_from_the_learned_potentials": {"cell_angstrom": [10.5, 10.5, 30.0], "elements": "O Si O O Si O O O O O O O Si Si O O Si Si O O Si O O O O O O Si Si O Si Si O Si Si Si O Si O O O Si Si O O O O O Si Si O O Si Si O O O O O O Si O O O O Si O O O O Si O O O O Hf O O Hf O O O O O O O Hf O O O O O O Hf O O O O Hf O O O Hf Hf O O Hf Hf O O O O O O O O Hf O Hf O Hf Hf O Hf O Hf O Hf O Hf Hf O Hf O O Hf O Hf Hf O O Hf O Hf P O O P O O O P O O O O O O P O O P O O O P P O P O O O", "tags": "1110101000100111000001001001111110110001010111110001001000010100101100101222221122111122212121221122121111222111111212221222212121112121222112111111111111111111111111111111", "positions_angstrom": [[2.062, 5.488, 9.473], [1.577, 6.601, 10.492], [10.237, 1.826, 10.853], [10.174, 3.996, 5.052], [6.031, 1.65, 11.55], [6.128, 1.006, 5.53], [5.632, 1.631, 9.973], [4.032, 7.667, 8.153], [0.287, 7.834, 7.368], [8.171, 8.088, 7.717], [5.608, 0.204, 12.15], [9.475, 1.37, 5.443], [5.433, 10.312, 6.424], [2.983, 4.183, 9.285], [9.567, 8.684, 9.759], [8.837, 10.344, 11.895], [9.619, 8.668, 8.118], [2.504, 10.096, 6.686], [2.319, 4.42, 5.43], [2.261, 8.677, 5.884], [0.765, 8.012, 5.823], [6.723, 6.923, 9.712], [1.303, 0.606, 6.313], [10.314, 9.224, 5.213], [8.178, 7.179, 11.734], [5.412, 8.695, 6.107], [7.575, 3.194, 5.354], [2.086, 4.912, 12.718], [4.781, 9.344, 11.84], [4.227, 4.285, 10.31], [6.635, 6.868, 11.322], [8.749, 1.195, 10.91], [10.15, 4.069, 9.646], [4.936, 7.294, 6.849], [4.828, 4.333, 11.82], [0.634, 3.149, 10.538], [6.409, 2.52, 7.656], [6.594, 1.3, 8.717], [6.242, 6.45, 7.296], [2.012, 2.912, 9.676], [8.523, 5.543, 8.276], [9.548, 7.756, 11.107], [10.264, 0.127, 6.097], [8.067, 0.989, 9.428], [1.12, 3.868, 11.936], [0.286, 0.256, 13.549], [6.007, 5.456, 11.836], [5.724, 8.049, 11.925], [9.132, 2.937, 5.76], [0.816, 5.0, 5.684], [6.099, 10.469, 7.907], [2.06, 8.021, 9.97], [6.217, 2.586, 6.031], [9.75, 4.507, 8.15], [2.179, 6.324, 11.949], [9.269, 3.171, 7.364], [0.504, 5.069, 7.282], [4.152, 6.164, 5.973], [0.719, 6.55, 5.12], [4.192, 9.385, 10.327], [3.755, 4.588, 6.203], [3.633, 4.528, 12.904], [2.544, 9.824, 8.278], [3.454, 4.271, 7.767], [10.478, 6.526, 10.67], [7.463, 6.754, 8.289], [5.312, 2.87, 12.273], [7.612, 2.011, 11.72], [3.888, 0.28, 6.283], [4.923, 3.544, 5.705], [3.276, 8.706, 9.172], [9.679, 10.195, 7.56], [1.734, 4.386, 20.947], [2.803, 2.46, 22.928], [0.077, 2.451, 23.123], [4.207, 7.701, 23.418], [2.835, 0.703, 24.879], [8.087, 0.703, 24.879], [0.247, 4.386, 19.687], [5.273, 1.41, 17.346], [0.071, 5.948, 23.127], [8.081, 4.202, 24.894], [4.158, 3.993, 21.26], [9.361, 4.082, 21.261], [2.786, 1.422, 17.082], [3.1, 5.98, 16.036], [9.454, 4.198, 23.418], [2.831, 4.2, 24.889], [0.396, 0.696, 24.938], [1.176, 5.876, 18.722], [2.794, 5.946, 22.931], [6.593, 4.753, 18.127], [8.044, 5.946, 22.933], [7.982, 6.287, 20.684], [8.054, 2.462, 22.933], [0.078, 9.446, 23.119], [8.265, 8.279, 16.619], [4.096, 7.67, 21.246], [1.545, 2.451, 24.51], [8.084, 7.699, 24.884], [1.612, 7.562, 20.742], [5.642, 7.706, 24.948], [4.849, 5.55, 16.975], [2.678, 9.29, 20.689], [7.466, 7.693, 19.048], [0.946, 10.158, 20.581], [4.207, 4.202, 23.418], [6.796, 2.454, 24.515], [5.324, 9.451, 23.126], [6.791, 4.703, 20.912], [8.33, 0.108, 19.16], [1.105, 2.166, 19.783], [9.158, 7.786, 21.284], [6.659, 2.27, 19.593], [8.717, 5.296, 16.808], [0.392, 7.699, 24.943], [5.471, 3.988, 19.711], [5.647, 0.702, 24.941], [9.459, 7.697, 23.415], [5.64, 4.202, 24.947], [9.657, 9.49, 20.22], [4.213, 0.704, 23.414], [2.832, 7.699, 24.886], [6.791, 5.951, 24.518], [5.328, 2.455, 23.125], [8.259, 2.381, 20.838], [5.32, 5.954, 23.132], [1.84, 10.104, 17.091], [2.801, 9.45, 22.93], [2.871, 6.143, 20.672], [10.154, 6.716, 17.775], [9.239, 0.799, 21.363], [1.544, 9.446, 24.51], [5.948, 7.257, 17.14], [8.053, 9.449, 22.931], [2.798, 2.452, 20.877], [0.39, 4.198, 24.944], [9.464, 0.698, 23.413], [6.794, 9.451, 24.512], [4.245, 5.538, 18.968], [2.747, 9.404, 18.601], [1.54, 5.946, 24.514], [7.737, 2.912, 16.869], [7.245, 1.064, 17.857], [4.007, 2.217, 17.522], [0.704, 6.715, 16.005], [8.353, 0.29, 16.226], [6.942, 8.233, 17.709], [6.396, 9.625, 17.707], [3.578, 9.241, 12.978], [0.275, 0.817, 17.765], [1.906, 6.346, 15.195], [0.698, 3.412, 17.763], [1.496, 5.2, 14.223], [6.418, 4.84, 15.785], [3.875, 2.562, 19.064], [2.296, 7.549, 14.267], [4.768, 7.944, 14.803], [9.034, 9.51, 15.848], [10.256, 8.45, 18.595], [9.378, 2.577, 19.054], [3.525, 8.616, 14.431], [8.801, 9.289, 14.264], [2.909, 9.615, 15.419], [0.007, 9.361, 16.093], [0.265, 2.138, 18.457], [9.781, 9.83, 13.058], [10.286, 8.503, 12.385], [7.481, 4.414, 16.829], [3.66, 0.686, 21.219], [9.208, 5.695, 19.308], [4.129, 3.582, 16.86]]}, "structure_after_r2SCAN": {"cell_angstrom": [10.5, 10.5, 30.0], "elements": "O Si O O Si O O O O O O O Si Si O O Si Si O O Si O O O O O O Si Si O Si Si O Si Si Si O Si O O O Si Si O O O O O Si Si O O Si Si O O O O O O Si O O O O Si O O O O Si O O O O Hf O O Hf O O O O O O O Hf O O O O O O Hf O O O O Hf O O O Hf Hf O O Hf Hf O O O O O O O O Hf O Hf O Hf Hf O Hf O Hf O Hf O Hf Hf O Hf O O Hf O Hf Hf O O Hf O Hf P O O P O O O P O O O O O O P O O P O O O P P O P O O O", "tags": "1110101000100111000001001001111110110001010111110001001000010100101100101222221122111122212121221122121111222111111212221222212121112121222112111111111111111111111111111111", "positions_angstrom": [[2.121, 5.564, 9.41], [1.695, 6.634, 10.501], [10.295, 1.882, 10.735], [10.174, 3.996, 5.052], [6.134, 1.709, 11.531], [6.128, 1.006, 5.53], [5.663, 1.67, 9.972], [4.032, 7.667, 8.153], [0.287, 7.834, 7.368], [8.171, 8.088, 7.717], [5.796, 0.231, 12.089], [9.475, 1.37, 5.443], [5.433, 10.312, 6.424], [3.016, 4.233, 9.294], [9.61, 8.584, 9.742], [8.913, 10.383, 11.638], [9.619, 8.668, 8.118], [2.504, 10.096, 6.686], [2.319, 4.42, 5.43], [2.261, 8.677, 5.884], [0.765, 8.012, 5.823], [6.732, 6.912, 9.716], [1.303, 0.606, 6.313], [10.314, 9.224, 5.213], [8.25, 7.076, 11.707], [5.412, 8.695, 6.107], [7.575, 3.194, 5.354], [2.142, 4.945, 12.723], [4.94, 9.395, 11.78], [4.232, 4.304, 10.355], [6.688, 6.848, 11.331], [8.809, 1.278, 10.778], [10.176, 4.141, 9.649], [4.936, 7.294, 6.849], [4.837, 4.339, 11.873], [0.678, 3.218, 10.522], [6.409, 2.52, 7.656], [6.594, 1.3, 8.717], [6.242, 6.45, 7.296], [2.038, 2.97, 9.652], [8.523, 5.543, 8.276], [9.609, 7.705, 11.119], [10.264, 0.127, 6.097], [8.097, 1.043, 9.327], [1.159, 3.924, 11.921], [0.466, 0.4, 13.119], [5.995, 5.482, 11.861], [5.853, 8.089, 11.916], [9.132, 2.937, 5.76], [0.816, 5.0, 5.684], [6.099, 10.469, 7.907], [2.128, 8.085, 10.026], [6.217, 2.586, 6.031], [9.75, 4.507, 8.15], [2.44, 6.284, 11.867], [9.269, 3.171, 7.364], [0.504, 5.069, 7.282], [4.152, 6.164, 5.973], [0.719, 6.55, 5.12], [4.316, 9.406, 10.277], [3.755, 4.588, 6.203], [3.649, 4.452, 12.981], [2.544, 9.824, 8.278], [3.454, 4.271, 7.767], [10.619, 6.513, 10.787], [7.463, 6.754, 8.289], [5.397, 2.892, 12.284], [7.71, 2.107, 11.621], [3.888, 0.28, 6.283], [4.923, 3.544, 5.705], [3.324, 8.738, 9.177], [9.679, 10.195, 7.56], [1.937, 5.239, 20.412], [3.022, 3.3, 22.483], [0.296, 3.292, 22.678], [4.426, 8.542, 22.973], [3.054, 1.544, 24.434], [8.306, 1.544, 24.435], [0.455, 5.252, 19.14], [5.418, 2.15, 16.88], [0.29, 6.789, 22.682], [8.3, 5.043, 24.449], [4.349, 4.795, 20.806], [9.555, 5.027, 20.808], [2.948, 2.05, 16.605], [2.802, 6.425, 15.982], [9.673, 5.039, 22.974], [3.05, 5.041, 24.444], [0.615, 1.537, 24.493], [1.199, 6.741, 18.134], [3.013, 6.786, 22.486], [6.579, 5.458, 17.58], [8.263, 6.787, 22.488], [8.236, 6.972, 20.351], [8.272, 3.303, 22.488], [0.296, 10.287, 22.674], [8.355, 8.996, 16.394], [4.346, 8.506, 20.822], [1.764, 3.292, 24.066], [8.302, 8.54, 24.439], [1.872, 8.343, 20.252], [5.861, 8.547, 24.503], [4.863, 6.33, 16.438], [2.886, 10.105, 20.302], [7.581, 8.431, 18.768], [1.154, 10.984, 20.162], [4.426, 5.043, 22.973], [7.014, 3.295, 24.07], [5.542, 10.291, 22.682], [7.018, 5.35, 20.407], [8.55, 0.834, 18.644], [1.262, 2.993, 19.327], [9.39, 8.554, 20.832], [6.828, 3.011, 19.143], [8.701, 6.056, 16.326], [0.611, 8.54, 24.498], [5.606, 4.729, 19.214], [5.866, 1.543, 24.496], [9.678, 8.538, 22.97], [5.859, 5.043, 24.502], [9.842, 10.335, 19.842], [4.432, 1.545, 22.97], [3.05, 8.54, 24.441], [7.01, 6.792, 24.074], [5.547, 3.296, 22.68], [8.407, 3.31, 20.394], [5.539, 6.795, 22.687], [1.933, 10.757, 16.823], [3.02, 10.29, 22.485], [3.159, 6.954, 20.252], [10.109, 7.599, 17.364], [9.385, 1.686, 20.889], [1.762, 10.287, 24.066], [6.028, 8.002, 16.862], [8.272, 10.29, 22.486], [2.953, 3.268, 20.429], [0.608, 5.039, 24.5], [9.683, 1.539, 22.968], [7.012, 10.292, 24.068], [4.358, 6.299, 18.513], [2.998, 10.193, 18.248], [1.758, 6.787, 24.07], [7.799, 3.65, 16.359], [7.381, 1.816, 17.451], [4.131, 2.93, 17.034], [0.424, 7.21, 15.509], [8.423, 0.97, 15.77], [6.989, 8.97, 17.469], [6.473, 10.372, 17.436], [3.771, 9.361, 12.93], [0.424, 1.597, 17.355], [1.716, 6.678, 14.996], [0.849, 4.173, 17.265], [1.429, 5.422, 14.106], [6.437, 5.577, 15.254], [4.008, 3.312, 18.58], [2.224, 7.802, 13.979], [4.6, 7.847, 14.775], [9.107, 10.161, 15.557], [10.519, 9.318, 18.202], [9.524, 3.39, 18.601], [3.478, 8.724, 14.327], [8.846, 9.722, 14.026], [2.981, 9.784, 15.286], [0.083, 10.015, 15.756], [0.41, 2.935, 18.018], [9.879, 9.986, 12.823], [10.286, 8.553, 12.348], [7.503, 5.148, 16.307], [3.864, 1.535, 20.788], [9.304, 6.45, 18.807], [4.209, 4.276, 16.339]]}, "run_times": ["melt and quench of 2 cells with the learned potential PET-MAD, 64 runs (172 atoms): 2,562 to 6,478 s each on 4 vCPUs (AMD EPYC, Intel Xeon).", "r²SCAN relaxation, 127 runs (172 atoms): 106 to 929 s each on 16 vCPUs (AMD EPYC, Intel Xeon).", "HSE06 single point, 4 runs (172 atoms): 365 to 768 s each on 16 vCPUs (AMD EPYC, Intel Xeon)."]}